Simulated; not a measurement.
{"formula": "Sc2Ni2In", "space_group": "P4/mbm", "property": "surface energy and work function", "of": {"face": "(1 1 0)", "termination": "half a plane of In, with Sc at 0.80 Å beneath it as cut"}, "method": {"name": "r²SCAN on a slab", "program": "dft", "known_error": "In our r²SCAN tests, work functions were 0.2 eV too low on average and up to 0.7 (37 faces of 16 crystals), and five elements' mean surface energies within 21% of measurement; compounds' are untested."}, "notes": ["The slab has no spin, so any moment that Ni would take up at the face is left out.", "The surface stress is rough: in our test on one face of a metal, it went from 0.8 to 1.9 N/m with the mesh and the thickness.", "The cut leaves half of one plane on each side, and a face that ends in a whole plane can have very different values.", "The cut breaks 23.9 Sc–In (3.12 Å), 12.0 Ni–In (2.83 Å) and 12.0 Sc–Ni (2.66 Å) bonds per nm², for the two new faces together.", "The slab is bare and stoichiometric. A learned potential (PET-OMat) chose its cut and starting positions, from which r²SCAN relaxed it. A reconstruction may have been missed, and no other thickness was tried.", "The remaining notes are on the crystal's structure and ground state.", "A real form can lie above another if it is made at high pressure or temperature. DFT can also misrank two forms, as r²SCAN puts rutile above anatase, and hcp Co above bcc."], "caution": "The crystal's structure or ground state is in some doubt; see the notes after the results.", "values": {"surface_energy_J_per_m2": 1.61, "work_function_eV": 4.06, "tensile_surface_stress_averaged_over_directions_N_per_m": 1.3, "outer_atoms_move_out_from_slab_middle_A": {"In": -0.07}}, "structure": {"cell": {"a": 7.143, "c": 3.31}, "sites": [["Sc", "4g", 0.1706, 0.6706, 0], ["Ni", "4h", 0.3773, 0.8773, 0.5], ["In", "2b", 0, 0, 0.5]], "relaxed_in": "r²SCAN", "starting_structure": "a calculated one from the Materials Project", "slab": {"atoms": 30, "thickness_A": 15.2, "surface_cell": {"a": 3.31, "b": 10.1, "gamma": 90.0}}}, "ground_state": {"method": "r²SCAN", "program": "dft", "energy_above_hull_meV_per_atom": 14, "magnetic_order": "none"}, "notes_on_the_results": {"notes": ["Another cut of this face gives 1.62 J/m², as the mean of its two sides.", "The remaining notes are on the crystal's structure and ground state.", "Another structure of this formula, one built by analogy with a form of Lu₂Ni₂In, in space group Cmmm, lies 9 meV per atom below the crystal."]}, "run_times": {"this_property": ["The learned potential PET-OMat, first guess at the structure, which DFT may not use (10 atoms): 7 s on 4 vCPUs (Intel Xeon).", "The learned potential PET-OMat, screening and relaxations of candidate slabs, 3 runs (at most 112 atoms): from 38 s (1 face) to 2.4 min (10 faces) on 16 vCPUs, summing to 3.8 min.", "r²SCAN relaxation in a fixed cell, 4 runs (cell with vacuum): from 46 s (20 atoms, 66 k-points, 4 steps) to 78 s (30 atoms, 44 k-points, 5 steps) on 16 vCPUs (AMD EPYC), summing to 4.1 min.", "r²SCAN single point, 7 runs: from 22 s (10 atoms, 1,360 k-points) to 97 s (50 atoms, 48 k-points, cell with vacuum) on 16 vCPUs (AMD EPYC), summing to 6.7 min.", "Together these used 3.9 vCPU-hours.", "These runs were for 4 cuts of its faces together."]}}